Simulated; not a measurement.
{"property": "capture of carriers at a defect's level", "host": "4H-SiC", "formula": "SiC", "space_group": "P6_3mc", "defect": "F on a site of C", "symbol": "F_C", "level": "(0/-1)", "lies_on": "the quasi-cubic site of C", "method": "Every value is calculated by DFT, and not measured, in our plane-wave PAW DFT code. Each is under its method's name: the screened hybrid HSE06; DD-r²SCAN, which is r²SCAN with a share of 1/ε∞ = 0.151 of unscreened exact exchange; the middle-range hybrid HISS; or plain r²SCAN, whose gap is too narrow. The cell has 160 sites, on r²SCAN's lattice, with a shifted 2×2×2 k-mesh and smooth cutoffs centred on 510 eV (HSE06 and HISS) and 570 eV (DD-r²SCAN and r²SCAN). Each charge's start came from a search of many sites, shapes and spins in r²SCAN and HSE06, on an earlier build. HSE06 relaxed those starts. To find two states that a downhill path joins, one charge's structure is then given the other charge and relaxed. Each method relaxed both states at those spins, and followed each along the line through the minima, with closed shells kept unpolarised. Lower electronic states were searched for at both minima's structures, and not at the other points. The points take a looser SCF tolerance than the default, which moved a test's energy by under 0.2 meV. Where the carrier leaves its orbital on the defect, the difference of the two curves is extended as a straight line. Levels have Kumagai and Oba's correction (Phys. Rev. B 89, 195205), and count from that method's own band edges. The ions beyond the cell are added, as a second vibration that a point charge displaces, to the relaxation energies, Huang–Rhys factors, light, barriers and cross-sections. Cross-sections follow Alkauskas, Yan and Van de Walle (Phys. Rev. B 90, 075202), on each method's anharmonic curves. All take HSE06's electron–phonon coupling with the bands within 26 meV of the edge, uncorrected for the cell's charge, and a point charge's Sommerfeld factor at HSE06's harmonic mean mass. That analysis is by our own code. There is no spin–orbit coupling, dispersion term, vibrational entropy or narrowing of the gap by vibrations.", "lab_check": {"result": "This kind missed most of the marks that were set before it was compared with measurements. Only its levels passed. The figures are HSE06's, mostly for Si, Ge and GaN, and no gate oxide or silicon nitride was checked.", "levels": "Passed in HSE06 and DD-r²SCAN, and missed in the other two. 55 of 57 were found, and missed by 0.13 eV on average (10% of the gap), and by up to 0.67. DD-r²SCAN's missed by 0.13, HISS's by 0.18 and r²SCAN's by 0.28. Differences within a host missed by 0.14 eV, which is 90% of their mean size, though those over 0.2 eV had the right sign in 93% of pairs. The only three in oxides (Ga₂O₃ and ZnO) were all about 0.4 eV too shallow (34 to 71% of their depth). HSE06's gaps of GaN and AlN are 8% too narrow, and the other hybrids' 5 to 16% too wide. Oxides' gaps may be further off.", "relaxation_energies": "Missed. 20 were too large by 0.17 eV on average (53% of the measured mean), as an offset and not a factor, and the other hybrids' were larger still. In GaN about 0.07 eV of that comes from how the measured ones are defined. Changes within a host were good to 28%, and those over 0.1 eV had the right sign in 96% of pairs. Ten phonon energies were 37% too low, largely as they leave out the ions beyond the cell.", "light": "Missed. All 16 energies were too low, by 0.45 eV on average (17%; DD-r²SCAN's missed by 12% and HISS's by 11%) and by up to 1.3 in ZnO, though changes over 0.2 eV within a host all had the right sign. Ten widths in GaN were within 11% on average, but their order was unreliable.", "cross_sections": "Missed badly. 30 of 44 got a value. The 16 that release under three times their relaxation energy were off by a median factor of 10, and by up to 10⁵. The other 14 were off by a median factor of about 6,000, and by up to 10¹⁰ or more, nearly all too low, as were all 7 at attractive centres.", "barriers": "Missed. The cross-sections' own had a value for only 11, which missed by 0.02 eV on average, or as much as their size. Of the 16 classical barriers on the curves, 8 were under 0.1 eV, and the rest were 0.12 to 2.3 eV. So a high barrier or a small cross-section here doesn't show that the real capture is slow."}, "known_error": "A random sample, of 69 levels of 25 defects, was repeated in HSE06 in a cell about twice as large, at one k-point. In gaps over 2 eV the levels moved by 0.3% of the gap on average, the relaxation energies by 1.5% of their mean and the barriers by 5% of theirs. In narrower gaps those were 1.3%, 7% and 27%, the last mostly in a few cases. Cross-sections typically moved under twofold, but at worst by over 10⁵ (in Ge). By the later, fuller set of those repeats, about one in nine distances between the minima, and one in seven Huang–Rhys factors, moved by 10% or more. Searching 26 crossings in all coordinates changed their barriers by about 20% of their mean, and lowered 5 by over 0.1 eV. In a small cell, VASP's HSE06 repeated 172 sums of the two relaxation energies to 0.3% of their mean in the wider gaps, and to 0.5% in the narrower. In one more it ended in another electronic state, and was 55% higher. A barrier that rests on an extended curve is rough. Searching 61 defects again, with three times the random moves, found a lower state at 7 of their 183 stable charges (4%).", "definitions": "Q is the mass-weighted distance along the straight line from the higher charge's minimum (x = 0) to the lower's (x = 1). A charge's relaxation energy is its energy at the other's structure above its own minimum. Its phonon energy is from the cell's curvature along Q about that minimum, and its Huang–Rhys factor counts the phonons in its relaxation. A barrier on the curves is the least classical energy at which the two states meet, with the carrier at its band's edge. Tunnelling or a crossing off the line can make a real activation energy far lower, and a repulsive centre's field adds to it. Marcus's is (released − λ)²/4λ, for the mean relaxation energy λ, where the two are within twofold. A capture is inverted if it releases more than the final charge's relaxation energy. Light's energies are vertical ones, between the level and that band's edge. They're given where they lie in the gap and both charges keep the carrier on the defect, and don't show that it glows. A width is at half height, for a Gaussian. It takes one vibration along the line for all those in the cell, and so is narrower than they would give wherever soft and stiff ones both take part. A cross-section is for direct capture by many phonons alone, into one final structure, and is the coefficient over √(3kT/m), with the density-of-states mass. It leaves out capture through excited or hydrogen-like states, other vibrations, Auger capture and light, so a real one can be far larger. The carrier is taken to be in its band, though many oxides trap holes by themselves. A host's atom between the sites, with an empty site beside it, has sometimes just swung aside by about 1 Å, with its bonds whole. A small v is a vacancy.", "notes_with_values_in_HSE06_unless_they_name_another_method": ["Some of these results are doubtful; see the notes after them."], "band_gap_eV": {"HSE06": 3.14, "DD-r²SCAN": 3.5, "HISS": 3.68, "r²SCAN": 2.61}, "level_above_valence_band_eV": {"HSE06": 3.11, "DD-r²SCAN": 3.3, "HISS": 3.54, "r²SCAN": 2.7}, "distance_between_the_minima_u½Å": {"HSE06": 1.27, "DD-r²SCAN": 1.2, "HISS": 1.25, "r²SCAN": 1.18}, "longest_move_of_an_atom_Å": {"HSE06": 0.19, "DD-r²SCAN": 0.16, "HISS": 0.17, "r²SCAN": 0.17}, "part_of_each_relaxation_energy_from_ions_beyond_the_cell_eV": 0.09, "states": [{"charge": 0, "net_spin_μB": 1, "structure_in_HSE06": "One F lies 0.83 Å from a 4-fold site of C, with 1 Si at 1.64 Å.", "relaxation_energy_eV": {"HSE06": 0.52, "DD-r²SCAN": 0.56, "HISS": 0.62, "r²SCAN": 0.48}, "phonon_energy_meV": {"HSE06": 41, "DD-r²SCAN": 47, "HISS": 48, "r²SCAN": 43}, "Huang_Rhys_factor": {"HSE06": 11.0, "DD-r²SCAN": 11.0, "HISS": 12.0, "r²SCAN": 9.8}}, {"charge": -1, "net_spin_μB": 0, "structure_in_HSE06": "One F lies 0.81 Å from a 4-fold site of C, with 1 Si at 1.62 Å. Of the host's other atoms, these have drawn together: Si–Si from 3.08 to 2.45 Å and Si–Si from 3.08 to 2.46 Å.", "relaxation_energy_eV": {"HSE06": 0.35, "DD-r²SCAN": 0.39, "HISS": 0.43, "r²SCAN": 0.31}, "phonon_energy_meV": {"HSE06": 47, "DD-r²SCAN": 50, "HISS": 52, "r²SCAN": 45}, "Huang_Rhys_factor": {"HSE06": 6.4, "DD-r²SCAN": 6.8, "HISS": 7.3, "r²SCAN": 5.6}}], "electron_capture": {"reaction": "F_C(0) + e⁻ → F_C(-1)", "centre": "neutral", "energy_released_eV": {"HSE06": 0.03, "DD-r²SCAN": 0.2, "HISS": 0.14, "r²SCAN": -0.09}, "barrier_on_the_curves_eV": {"DD-r²SCAN": 0.03, "HISS": 0.07}, "Marcus's_barrier_eV": {"HSE06": 0.1, "DD-r²SCAN": 0.04, "HISS": 0.07, "r²SCAN": 0.15}, "absorbed_light_that_frees_the_carrier_eV": {"HSE06": 0.54, "DD-r²SCAN": 0.76, "HISS": 0.76, "r²SCAN": 0.38}, "direct_multiphonon_cross_section_at_300_K_cm²": {"HSE06": 6.5e-16, "DD-r²SCAN": 1e-14, "HISS": 2.7e-15, "r²SCAN": 3e-17}, "its_range_among_the_hybrids_in_decades": 1.2, "in_HSE06": {"coupling_eV_per_u½Å": 0.11, "coupling_taken_at": "F_C(-1)", "Sommerfeld_factor_at_300_K": 1.0, "coefficient_at_300_K_cm³_per_s": 1.3e-08, "cross_section_cm²": {"150 K": 2.8e-16, "450 K": 1e-15}, "its_activation_energy_near_300_K_eV": 0.03}}, "hole_capture": {"reaction": "F_C(-1) + h⁺ → F_C(0)", "centre": "attractive", "energy_released_eV": {"HSE06": 3.11, "DD-r²SCAN": 3.3, "HISS": 3.54, "r²SCAN": 2.7}, "barrier_rests_on_an_extended_curve_in": "HSE06, DD-r²SCAN, HISS and r²SCAN", "barrier_on_the_curves_eV": {"HSE06": "over 2.5", "DD-r²SCAN": "over 2.5", "HISS": "over 2.5", "r²SCAN": "over 2.5"}, "Marcus's_barrier_eV": {"HSE06": "over 2.5", "DD-r²SCAN": "over 2.5", "HISS": "over 2.5", "r²SCAN": "over 2.5"}, "emitted_light_eV": {"HSE06": 2.6, "DD-r²SCAN": 2.74, "HISS": 2.92, "r²SCAN": 2.22}, "its_width_at_0_K_eV": {"HSE06": 0.45, "DD-r²SCAN": 0.48, "HISS": 0.5, "r²SCAN": 0.44}, "doubts_on_the_cross_section": "In HSE06 the capture releases over three times its relaxation energy, where one vibration gives far too little, and other routes usually take over. The coupling along the line is very weak, as it is where symmetry forbids it, so other vibrations, or a band just past the edge, may carry the capture. An attractive centre often captures much faster through its hydrogen-like states.", "direct_multiphonon_cross_section_at_300_K_cm²": {"HSE06": "under 1e-24", "DD-r²SCAN": "under 1e-24", "HISS": "under 1e-24", "r²SCAN": "under 1e-24"}, "in_HSE06": {"coupling_eV_per_u½Å": 0.0028, "coupling_taken_at": "F_C(0)", "Sommerfeld_factor_at_300_K": 13.0}}, "agreement_between_methods": {"the_level_lies": {"in the gap's upper half": "HSE06, DD-r²SCAN and HISS", "outside the gap": "r²SCAN"}, "the_lower_barrier_on_the_curves_is": {"the electron's": "HSE06, DD-r²SCAN, HISS and r²SCAN"}, "the_electron's_capture_is": {"not inverted": "HSE06, DD-r²SCAN, HISS and r²SCAN"}, "the_hole's_capture_is": {"inverted": "HSE06, DD-r²SCAN, HISS and r²SCAN"}, "range_of_λ_among_the_hybrids_as_percent_of_its_mean": 19}, "atoms_in_HSE06": {"orbital_that_takes_the_carrier": "By Löwdin's projections at x = 0.5 and one k-point, which can make like atoms differ, it has 36% on Si2 (mostly p), and 15% on the half of the atoms that is furthest from the defect.", "bonds_and_near_distances_that_change_most_Å_from_0_to_-1": ["Si5–Si2 2.666 → 2.451", "Si6–Si2 2.675 → 2.461", "Si6–C4 1.895 → 1.954", "Si5–C3 1.890 → 1.948", "Si4–C1 1.882 → 1.853", "Si3–C2 1.883 → 1.854"], "columns": "atom | place at x = 0, in Å from the defect's middle | move to x = 1, in Å | moments at x = 0 and 1, in μB | Bader charges likewise", "nearest_atoms": ["F1 | 0.00 0.00 0.00 | 0.04 -0.03 -0.01 | 0.02 0.00 | -0.97 -0.96", "Si1 | 0.39 -0.22 -1.58 | 0.00 0.00 0.00 | 0.01 0.00 | 2.99 3.00", "Si2 | -1.52 0.88 1.42 | -0.15 0.09 0.05 | 0.29 0.00 | 2.46 1.98", "C1 | -1.09 2.46 0.60 | 0.03 0.01 -0.03 | 0.04 0.00 | -2.92 -2.94", "C2 | -2.68 -0.28 0.60 | 0.01 -0.03 -0.03 | 0.04 0.00 | -2.92 -2.94", "Si3 | -2.63 -0.26 -1.28 | 0.01 -0.01 0.00 | 0.02 0.00 | 2.87 2.87", "Si4 | -1.09 2.42 -1.28 | 0.01 0.00 0.00 | 0.02 0.00 | 2.87 2.87", "Si5 | -2.64 3.29 1.27 | 0.00 -0.08 0.02 | 0.07 0.00 | 2.83 2.79", "Si6 | -4.18 0.65 1.27 | 0.07 0.04 0.01 | 0.07 0.00 | 2.83 2.79", "C3 | -2.62 5.08 0.64 | 0.00 -0.02 0.01 | 0.02 0.00 | -2.87 -2.85", "C4 | -5.72 -0.26 0.64 | 0.02 0.01 0.01 | 0.02 0.00 | -2.86 -2.85"]}, "curves_in_HSE06": {"columns": "x | Q in u½Å | the cell's energy in eV above its own minimum, of F_C(0) | of F_C(-1). Brackets mark a point that the curve leaves out, as one charge's electrons are changing their state there or before it, and a dash one that wasn't obtained.", "points": ["-2.85 | -3.62 | 2.633 | –", "-2.28 | -2.89 | 1.508 | –", "-1.53 | -1.94 | 0.602 | (1.043)", "-0.62 | -0.79 | 0.105 | 0.527", "0.00 | 0.00 | 0.000 | 0.263", "0.25 | 0.32 | 0.022 | 0.167", "0.50 | 0.63 | 0.094 | 0.084", "0.75 | 0.95 | 0.226 | 0.024", "1.00 | 1.27 | 0.429 | 0.000", "1.63 | 2.06 | 1.309 | 0.211", "2.02 | 2.56 | 2.181 | 0.639", "2.44 | 3.10 | 3.412 | 1.433", "2.85 | 3.62 | (4.947) | 2.634"]}, "host_crystal": {"primitive_cell_Å": ["3.0779 0.0000 0.0000", "-1.5390 2.6655 0.0000", "0.0000 0.0000 10.0772"], "supercell_matrix": [[0, 4, 0], [2, -1, -1], [-5, -2, 0]], "nearest_image_Å": 12.3, "means_over_directions_in_r²SCAN": {"optical_permittivity": 6.64, "static_permittivity": 10.0, "mean_longitudinal_optical_phonon_meV": 121}, "masses_of_one_band_and_valley_in_HSE06": {"electron": {"density_of_states": 0.35, "harmonic_mean": 0.34}, "hole": {"density_of_states": 1.6, "harmonic_mean": 0.68}}}, "notes_on_the_results": {"notes_with_values_in_HSE06_unless_they_name_another_method": ["This F_C(-1) lies 0.09 eV above the lowest that was found at that charge, which lies on the hexagonal site of C. The level between the two charges' lowest states, which needs a change of site, is at 3.02 eV from the valence band's edge.", "In r²SCAN the level lies outside the gap, so one of the two charges would give up its carrier to a band."]}, "run_times": ["HSE06 relaxation and search for lower electronic states in our DFT code, 4 runs (160 atoms): 26 to 34 s each on one H100.", "HSE06 in our DFT code: both charges' relaxations, the points of both curves, and the searches for lower electronic states (160 atoms): 208 s on one H100.", "HSE06 relaxation of the perfect supercell, and band edges in the primitive cell, in our DFT code (160 atoms): 17 s on one H200.", "HSE06 electron–phonon couplings with the band edges in our DFT code (160 atoms): 152 s on one H100.", "DD-r²SCAN in our DFT code: both charges' relaxations, the points of both curves, and the searches for lower electronic states (160 atoms): 313 s on one H100.", "DD-r²SCAN relaxation of the perfect supercell, and band edges in the primitive cell, in our DFT code (160 atoms): 17 s on one H200.", "HISS in our DFT code: both charges' relaxations, the points of both curves, and the searches for lower electronic states (160 atoms): 266 s on one H100.", "HISS relaxation of the perfect supercell, and band edges in the primitive cell, in our DFT code (160 atoms): 24 s on one H200.", "r²SCAN in our DFT code: both charges' relaxations, the points of both curves, and the searches for lower electronic states (160 atoms): 1,186 s on 32 vCPUs (Intel Xeon).", "r²SCAN relaxation of the perfect supercell, and band edges in the primitive cell, in our DFT code (160 atoms): 28 s on 32 vCPUs (AMD EPYC)."]}